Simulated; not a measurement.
{"formula": "Sr4CaO5", "space_group": "I4/m", "property": "point defect", "of": {"defect": "N on O's site", "site": ["O", "2b", 0, 0, 0.5]}, "method": {"name": "r²SCAN supercell at one k-point, searched from several starting structures in PBEsol, relaxed in VASP, given its energies by single points in our DFT code, corrected for its size, and set against HSE06's band edges", "program": "VASP 6.6.1 for the supercells' structures, with our DFT code for their energies, our DFT code for the band edges and the permittivity, our DFT code for the search for higher spins, and pydefect 0.10.1 for the correction", "known_error": "Twenty-four acceptors' levels were 0.26 eV from measured ones on average, and mostly too deep; formation energies were 0.5 eV off for Schottky and Frenkel pairs, nearly all in halides, and a like calculation of neutral oxygen vacancies was 0.8 eV off. All those tests but the oxygen vacancies' had VASP's energies for the supercells, and not our DFT code's. For those energies the cells weren't relaxed again in our DFT code, which would usually change the energies only slightly. A capture's relaxation and emission peak are more sensitive to that."}, "notes": ["The remaining notes are on the crystal's structure and ground state.", "The gap in r²SCAN is typically 20 to 30% too narrow, by our tests."], "values": {"host_band_gap_eV": 4.89, "stable_charges": null, "transition_levels": [{"charges": "+3/+1", "above_valence_band_eV": null, "below_conduction_band_eV": null}, {"charges": "+1/0", "above_valence_band_eV": 1.3, "below_conduction_band_eV": 3.59}, {"charges": "0/-1", "above_valence_band_eV": 2.58, "below_conduction_band_eV": 2.31}], "formation_energy_with_fermi_level_at_valence_band_top_eV": {"+3": null, "+2": null, "+1": -0.21, "0": 1.09, "-1": 3.67}, "formation_energy_with_fermi_level_in_mid_gap_eV": 1.09, "growth_for_these_energies": {"favours_the_defect": "most", "chemical_potentials_from_elements_at_0_K_eV": {"N": -1.03, "O": -5.44}, "in_equilibrium_with": ["the phases into which the crystal would decompose, in its place", "N₂ gas at 1000 K and 1 bar", "solid SrO from the Materials Project", "solid Sr₂N from the Materials Project"]}, "unpaired_electrons": {"+3": null, "+1": 2, "0": 1, "-1": 0}, "capture_of_a_carrier": {"charge_before": -1, "captures": "hole", "zero_phonon_line_eV": 2.58, "relaxation_energy_eV": 0.88, "mean_phonon_energy_meV": 43, "huang_rhys_factor": 20.3, "classical_barrier_to_nonradiative_capture_eV": 0.82, "emission_peak_if_radiative_eV": 1.7, "emission_width_at_300_K_eV": 0.56}}, "structure": {"cell": {"a": 8.044, "c": 5.101}, "sites": [["Sr", "8h", 0.2021, 0.3995, 0], ["Ca", "2a", 0, 0, 0], ["O", "2b", 0, 0, 0.5], ["O", "8h", 0.0952, 0.7102, 0]], "relaxed_in": "r²SCAN", "starting_structure": "a calculated one from the Alexandria database"}, "ground_state": {"method": "r²SCAN", "program": "our DFT code", "energy_above_hull_meV_per_atom": 20, "magnetic_order": "none"}, "notes_on_the_results": {"notes": ["Charges from +3 to −1 were calculated, in a supercell of 50 atoms whose images lie 9.5 Å apart. There, at one mean-value k-point, away from Γ, VASP relaxed 22 defect structures with PBEsol, and then, with r²SCAN, the best at each charge that the defect held. A relaxation stops, often at its first step in the second functional, once it is predicted to gain under 4 meV more in the first or 8 meV in the second, and that gain is counted. One that runs out of steps may have up to 50 meV left. The size correction (after Kumagai and Oba) uses a static permittivity of 18 to 23 by axis. Of two sites it is on the one that is lowest at a charge of −1, by 0.05 eV in PBEsol. Its other charges were started only there, and on another site its levels may differ.", "Aligned by the mean electrostatic potential, HSE06's valence-band top lies 0.74 eV below r²SCAN's, and its conduction-band bottom 0.32 eV above r²SCAN's, whose gap is 3.83 eV with the supercell's settings. Unless it is said below, a deep level stays put while those edges move, so its depth changes by that edge's shift.", "The formation energies and levels are from single points in our DFT code with r²SCAN, at the same k-point, on the structures that VASP relaxed: the perfect cell's and the defect's at charges of +3, +2, +1, 0 and −1. The elements' energies are our DFT code's too, as the chemical potentials are. The structures, the spins, the orbitals that decide which states count and the relaxation that follows a capture are VASP's. So are r²SCAN's own gap and band edges above, and the energy by which the perfect crystal traps a carrier, which therefore compares only roughly with the energies here.", "At a charge of −1, it has 2 Ca at 2.45 Å and 4 Sr at 2.52 Å, where O had 4 Sr at 2.53 Å and 2 Ca at 2.55 Å. At a charge of 0, with one unpaired electron and 82% of the atoms' spin on one N, it has 4 Sr at 2.54 to 2.61 Å and 2 Ca at 2.60 Å, where O had 4 Sr at 2.53 Å and 2 Ca at 2.55 Å. At a charge of +1, with two unpaired electrons and 77% of the atoms' spin on one N, it has 4 Sr at 2.64 Å and 2 Ca at 2.67 Å, where O had 4 Sr at 2.53 Å and 2 Ca at 2.55 Å. At a charge of +3, with two unpaired electrons and 87% of the atoms' spin on one N and one O, it has 1 O at 1.29 Å, 1 Ca at 2.28 Å and 1 Sr at 2.40 Å, where O had 4 Sr at 2.53 Å and 2 Ca at 2.55 Å (of which 3 Sr are now 3.09 to 4.13 Å away and 1 Ca is now 4.37 Å away), and lies 1.8 Å off the site.", "These energies put the crystal 20 meV per atom above its competing phases of other formulas, which is within the functional's error, so it is taken as level with them, which narrows the chemical potentials' range or fixes them.", "Where a closed shell's last filled and first empty orbitals lay close in energy and were at least partly localised, our DFT code relaxed it in r²SCAN both without spin and as a triplet. For the charge of +3, where they lay 0.31 eV apart, the triplet was then relaxed in VASP too, and there it lies 0.80 eV lower than the closed shell, and so takes its place. No state with opposed spins and no net moment was sought.", "At a charge of −1 the defect can capture a hole from the valence-band top, which frees 2.58 eV. The atoms then move, by 2.0 amu^½ Å in mass-weighted distance, and give 0.88 eV to phonons, so the emission peaks at 1.70 eV. Of that relaxation, 0.46 eV is the correction for the cell's size, mostly for the ions' polarisation beyond it. The motion and its forces are only those within the cell. By the forces that set off that motion, the phonons' mean energy is 43 meV, and so the Huang–Rhys factor is 20. That makes the band 0.46 eV wide at half its height in the cold, and 0.56 eV at 300 K. The two states' parabolas cross 0.82 eV up, which is the classical barrier to capture without light. Any error in HSE06's gap passes into these energies. Stiff modes rule the phonons' mean energy, so the Huang–Rhys factor is a lower bound. The hole is taken from its band's edge, though by this method it first traps itself in this crystal, by 0.42 eV, which would lower the zero-phonon line by as much. In our tests in GaN, this method's emission peaks were 0.15 to 0.9 eV too low.", "N₂ and O₂ are taken as no richer than at 1000 K and 1 bar, and all else is at 0 K. With the Fermi level near enough to the valence-band top, or less than 1.21 eV below the conduction-band bottom, its energy is below zero, so it would form until it had pushed the Fermi level back.", "Each charge's spin was chosen at a k-point that splits degenerate levels, and in PBEsol unless another came close there or a triplet was run as above, so a higher one may be the true one. Only the nearest neighbours are listed, so longer bonds may be left out. HSE06 often makes so wide a gap too narrow, by a few tenths of an eV or, in the widest, by over 2 eV, so levels may lie further from one edge or both than is given, and one just inside the true gap may be missed. The edges' error also passes into the formation energies of charged states, and of those with a shallow or localised carrier.", "With two or more holes, this defect may have a lower structure than the search found, since the atoms around it can then bond or move in more ways than were tried. So the values that this is likeliest to change aren't given, and the others are for the structures that were found."]}, "run_times": {"this_property": ["Our DFT code, r²SCAN single point, 7 runs: from 6 s (10 atoms, 48 k-points) to 1.7 min (50 atoms, 1 k-point, spin-polarised) on 4 vCPUs, summing to 5.4 min.", "Our DFT code, HSE06 single point with band energies (10 atoms, 45 k-points, bands at 2 k-points): 27 s on 16 vCPUs (AMD EPYC).", "Our DFT code, r²SCAN single point with band energies (10 atoms, 6×6×6 k-mesh, bands at 4 k-points): 10 s on 4 vCPUs (AMD EPYC).", "Our DFT code, r²SCAN DFPT Γ-point phonons, permittivity and Born charges with their ground state (10 atoms, 48 k-points, further k-points of its own for the field's response): 15 s on 16 vCPUs (AMD EPYC).", "pydefect, finite-size charge corrections, 26 runs: 2 to 4 s each on 4 vCPUs, summing to 76 s.", "Our DFT code, r²SCAN relaxation of a supercell's atoms, to compare its spins, 2 runs (50 atoms, 1 k-point): 42 s (2 steps) and 4.4 min (spin-polarised, 3 steps) on 4 vCPUs (Intel Xeon).", "Its runs, timed or not, include those on the perfect crystal, and any on an element, but not those behind its hull of competing phases."]}}